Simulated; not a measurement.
{"formula": "SrTiO3", "space_group": "P6_3/mmc", "property": "point defect", "of": {"defect": "O vacancy", "site": ["O", "6h", 0.5112, 0.0224, 0.25]}, "method": {"name": "r²SCAN supercell at one k-point, searched from several starting structures in PBEsol, corrected for its size, and set against HSE06's band edges", "program": "VASP 6.6.1, with our DFT code for the band edges and the permittivity, and pydefect 0.10.1 for the correction", "known_error": "Seven anion vacancies' levels were 0.6 eV from measured ones on average; formation energies were 0.5 eV off for Schottky and Frenkel pairs, nearly all in halides, and a like calculation of neutral oxygen vacancies was 0.8 eV off."}, "notes": ["The remaining notes are on the crystal's structure and ground state.", "The gap in r²SCAN is typically 20 to 30% too narrow, by our tests."], "caution": "Some of these results are doubtful; see the notes after them.", "values": {"stable_charges": null, "transition_levels": null}, "structure": {"cell": {"a": 5.576, "c": 13.743}, "sites": [["Sr", "2b", 0, 0, 0.25], ["Sr", "4f", "1/3", "2/3", 0.1037], ["Ti", "2a", 0, 0, 0], ["Ti", "4f", "1/3", "2/3", 0.6532], ["O", "6h", 0.5112, 0.0224, 0.25], ["O", "12k", 0.1644, 0.3288, 0.582]], "relaxed_in": "r²SCAN", "starting_structure": "a calculated one from the Materials Project"}, "ground_state": {"method": "r²SCAN", "program": "our DFT code", "energy_above_hull_meV_per_atom": 47, "magnetic_order": "none"}, "notes_on_the_results": {"notes": ["Charges from +2 to 0 were calculated, in a supercell of 90 atoms whose images lie 9.7 Å apart. There, at one mean-value k-point, away from Γ, VASP relaxed six defect structures with PBEsol, and then, with r²SCAN, the best at each charge that the defect held. A relaxation stops, often at its first step in the second functional, once it is predicted to gain under 4 meV more in the first or 8 meV in the second, and that gain is counted. One that runs out of steps may have up to 50 meV left. The size correction (after Kumagai and Oba) uses a static permittivity of 78 to over 200 by axis. Of two sites it is on the one that is lowest at a charge of +2, by 0.46 eV in PBEsol. Its other charges were started only there, and on another site its levels may differ.", "The band edges are HSE06's, by our DFT code, 3.3 eV apart. Aligned by the mean electrostatic potential, HSE06's valence-band top lies 0.70 eV below r²SCAN's, and its conduction-band bottom 0.40 eV above r²SCAN's, whose gap is 2.23 eV with the supercell's settings. Unless it is said below, a deep level stays put while those edges move, so its depth changes by that edge's shift.", "The defect's levels aren't settled, since the perfect crystal itself gains by the distortion that the defect sets off.", "What follows is what came out all the same, and none of it is settled. Started from the distortion around one of the defect's states, the perfect supercell falls by 0.40 eV in PBEsol, and each state's energy may hold a gain of that kind. As the Fermi level rises through the gap, the defect's charge goes from +2 to +1, then 0. (+2/+1) is shallow: no deeper state of its electron was found, and a hydrogen-like model with a calculated band mass of 0.71 free-electron masses binds it by under 0.01 eV. (+1/0) is shallow: no deeper state of its electron was found, and a hydrogen-like model with a calculated band mass of 0.71 free-electron masses binds it by under 0.01 eV.", "At a charge of +2, its 2 nearest Ti (at first 2.01 Å away) move about 0.1 Å outwards.", "Formation energy, not settled: −1.29 eV with the Fermi level in mid-gap (−4.62 eV at the valence-band top and 2.04 eV at the conduction-band bottom), under the conditions of growth that favour the defect most, with a chemical potential, counted from the element at 0 K, of −3.17 eV for O, in equilibrium with solid Sr₁₀Ti₁₀O₂₉ (structure by analogy). Under the conditions that favour it least, it costs 2.07 eV more. Where the energy is below zero, the defect would form until it had moved the Fermi level.", "No run was made at a negative charge, since the search stops where PBEsol shows no level of the defect's own for more electrons, so such a state isn't ruled out.", "The remaining notes are on the crystal's structure and ground state.", "The crystal lies 47 meV per atom above another structure of this formula, one from the Materials Project in space group I4/mcm."]}, "run_times": {"this_property": ["Our DFT code, r²SCAN single point (30 atoms, 32 k-points): 21 s on 4 vCPUs (Intel Xeon).", "Our DFT code, HSE06 single point (30 atoms, 32 k-points): 61 s on 16 vCPUs (Intel Xeon).", "Our DFT code, r²SCAN single point with band energies (30 atoms, 81 k-points, bands at 4 k-points): 26 s on 4 vCPUs (Intel Xeon).", "Our DFT code, r²SCAN DFPT Γ-point phonons, permittivity and Born charges with their ground state (30 atoms, 50 k-points, further k-points of its own for the field's response): 2.3 min on 16 vCPUs (AMD EPYC).", "pydefect, finite-size charge corrections, 6 runs: 2 to 4 s each on 4 vCPUs, summing to 20 s.", "Its runs, timed or not, include those on the perfect crystal, and any on an element, but not those behind its hull of competing phases."]}}